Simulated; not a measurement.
{"formula": "U3NpOs2", "space_group": "Cm", "property": "Bader charges", "method": {"name": "r²SCAN, with Bader's analysis of the density", "program": "our DFT code", "known_error": "In our tests on over 100 crystals, our DFT code's and VASP's mean charges of an element differed by 0.01 e in the median, and by about 0.3 e at most, in perchlorates, where our DFT code's match a calculation with all the electrons."}, "notes": ["Sites are numbered by element in the order of the structure's list, and are given only where an element's atoms differ by 0.05 e or more.", "A Bader charge is not an oxidation state: in a salt it's usually smaller, and in an alloy it also counts how the atoms share the space.", "Our own script averages the atoms' charges, and gives any maximum of the density on a bond between two like atoms of a non-metal or metalloid to those atoms.", "Electrons between the atoms, as in an electride, count as an atom's unless the density has a maximum there.", "The values leave out spin–orbit coupling.", "The remaining notes are on the crystal's structure and ground state.", "A partly filled 5f shell has several states in r²SCAN, and a calculation can end in one that is up to 0.1 eV per atom above the lowest, with another gap and another ranking of the magnetic orders. In our tests, r²SCAN's volumes for metals with moments on uranium, plutonium or americium ran from 6% too small to 15% too large.", "The ground state's moments on uranium and neptunium are the spins alone, without the orbital moments that spin–orbit coupling brings. The real moments on uranium and neptunium, and their order, may be quite different, and in many such metals they vanish.", "DFT can miss strong correlation in the 5f bands of uranium and neptunium, so the real states at the Fermi level may be quite different.", "r²SCAN can give a metal moments that are too large, or that the real one lacks, and can choose the wrong order."], "values": {"mean_charges_e": {"U": 0.61, "Np": 0.43, "Os": -1.13}, "charges_of_unlike_sites_e": {"U1": 0.62, "U2": 0.58, "U3": 0.64}, "mean_basin_volumes_Å3": {"U": 17.7, "Np": 17.6, "Os": 19.8}}, "structure": {"cell": {"a": 10.125, "b": 4.567, "c": 5.93, "beta": 126.45}, "sites": [["U", "2a", 0, 0, 0], ["U", "2a", 0.0225, 0, 0.4563], ["U", "2a", 0.3499, 0, 0.37], ["Np", "2a", 0.338, 0, 0.9267], ["Os", "2a", 0.6462, 0, 0.9126], ["Os", "2a", 0.7057, 0, 0.4617]], "relaxed_in": "r²SCAN", "starting_structure": "a calculated one from the Alexandria database"}, "ground_state": {"method": "r²SCAN", "program": "our DFT code", "energy_above_hull_meV_per_atom": 42, "magnetic_order": "antiferromagnetic"}, "run_times": {"this_property": ["Our DFT code, r²SCAN single point with Bader charges (12 atoms, 480 k-points, spin-polarised): 8.0 min on 16 vCPUs (Intel Xeon)."]}}